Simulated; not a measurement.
{"formula": "Ti2Bi", "space_group": "I4/mmm", "property": "surface energy and work function", "of": {"face": "(1 0 1)", "termination": "half a plane of Ti, with Bi at 0.62 Å beneath it as cut"}, "method": {"name": "r²SCAN on a slab", "program": "dft", "known_error": "In our r²SCAN tests on four faces of Fe and Ni, work functions were 0.25 to 1.0 eV too low, and Fe's mean surface energy matched measurement; other magnets' are untested."}, "notes": ["Those differ slightly, which adds to the error of any difference between the runs, and can by itself fail a check.", "The slab was started in the crystal's magnetic order, and no other was tried at the face.", "The surface stress is rough: in our test on one face of a metal, it went from 0.8 to 1.9 N/m with the mesh and the thickness.", "The moments are sizes, for each element's outermost atoms, however deep those lie. Each is within a sphere whose radius is about 0.4 of its atom's shortest bond, so a change in that bond at the face changes the value by that alone.", "The cut leaves half of one plane on each side, and a face that ends in a whole plane can have very different values.", "The cut breaks 25.6 Ti–Bi (2.99 to 3.07 Å) and 12.8 Ti–Ti (2.82 to 3.06 Å) bonds per nm², for the two new faces together.", "The slab is bare and stoichiometric. A learned potential (PET-OMat) chose its cut and starting positions, from which r²SCAN relaxed it. A reconstruction may have been missed, and no other thickness was tried.", "The values leave out spin–orbit coupling.", "The remaining notes are on the crystal's structure and ground state.", "r²SCAN can give a metal moments that are too large, or that the real one lacks, and can choose the wrong order."], "structure": {"cell": {"a": 4.329, "c": 13.799}, "sites": [["Ti", "4c", 0, 0.5, 0], ["Ti", "4e", 0, 0, 0.1312], ["Bi", "4e", 0, 0, 0.3505]], "relaxed_in": "r²SCAN", "starting_structure": "a calculated one from the Materials Project", "slab": {"atoms": 36, "thickness_A": 12.4, "surface_cell": {"a": 7.55, "b": 8.66, "gamma": 73.3}}}, "values": {"surface_energy_J_per_m2": 1.38, "work_function_eV": 4.22, "tensile_surface_stress_averaged_over_directions_N_per_m": 0.5, "outer_atoms_move_out_from_slab_middle_A": {"Ti": -0.84}, "moment_within_spheres_of_topmost_atoms_μB": {"Ti": 0.75}, "their_moment_within_spheres_in_the_crystal_μB": {"Ti": 0.0}}, "ground_state": {"method": "r²SCAN", "program": "dft", "energy_above_hull_meV_per_atom": 0, "magnetic_order": "antiferromagnetic"}, "notes_on_the_results": {"notes": ["Relaxing forms new Ti–Ti bonds of 3.10 Å in place of severed ones.", "Another cut of this face gives 1.46 J/m², as the mean of its two sides.", "Another cut of this face gives 1.38 J/m², as the mean of its two sides."]}, "run_times": {"this_property": ["The learned potential PET-OMat, first guess at the structure, which DFT may not use (12 atoms): 9 s on 4 vCPUs (Intel Xeon).", "The learned potential PET-OMat, screening and relaxations of candidate slabs, 3 runs (at most 96 atoms): from 97 s (1 face) to 4.2 min (12 faces) on 16 vCPUs, summing to 8.0 min.", "r²SCAN relaxation in a fixed cell, 2 runs (spin-polarised, cell with vacuum): 66 s (24 atoms, 36 k-points, 5 steps) and 8.9 min (36 atoms, 25 k-points, 9 steps) on 16 vCPUs (AMD EPYC).", "r²SCAN single point, 4 runs (spin-polarised): from 56 s (24 atoms, 81 k-points, cell with vacuum) to 6.1 min (36 atoms, 56 k-points, cell with vacuum) on 16 vCPUs (AMD EPYC), summing to 10 min.", "r²SCAN relaxation in a fixed cell (36 atoms, 25 k-points, spin-polarised, cell with vacuum, 12 steps): 88 min on 16 vCPUs (AMD EPYC).", "r²SCAN relaxation in a fixed cell (36 atoms, 25 k-points, spin-polarised, cell with vacuum, 10 steps): 3.0 h on 32 vCPUs (AMD EPYC).", "r²SCAN single point (36 atoms, 56 k-points, spin-polarised, cell with vacuum): 34 min on 16 vCPUs (AMD EPYC).", "r²SCAN relaxation in a fixed cell, with its SCF unconverged, 3 runs (spin-polarised, cell with vacuum): from 57 min (36 atoms, 25 k-points, 3 steps) to 2.8 h (48 atoms, 20 k-points) on 16 vCPUs (AMD EPYC), summing to 5.1 h.", "r²SCAN single point, 2 runs (spin-polarised): 4.5 min (36 atoms, 56 k-points, cell with vacuum) and 9.4 min (24 atoms, 504 k-points) on 16 vCPUs (AMD EPYC).", "r²SCAN single point (96 atoms, 24 k-points, spin-polarised, cell with vacuum): 14 min on 32 vCPUs (Intel Xeon).", "r²SCAN relaxation in a fixed cell, out of memory (48 atoms, 20 k-points, spin-polarised, cell with vacuum): 4 s on 32 vCPUs (AMD EPYC).", "r²SCAN relaxation in a fixed cell (96 atoms, 12 k-points, spin-polarised, cell with vacuum, 9 steps): 20 min on 32 vCPUs (AMD EPYC).", "Together these used 238 vCPU-hours.", "These runs were for 6 cuts of its faces together."]}}